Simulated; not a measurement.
{"formula": "W3Si4", "space_group": "I4/mmm", "property": "vacancy", "of": {"defect": "W vacancy", "site": ["W", "4e", 0, 0, 0.2949], "charge": 0}, "method": {"name": "r²SCAN supercell, relaxed in a fixed cell", "program": "dft", "known_error": "In 25 pure metals the vacancy's energy was 0.3 eV from the measured one on average and up to 1.1 eV off; no alloy or metallic compound was checked, and of magnetic compounds only two oxides, whose O vacancies were 0.3 and 0.9 eV too high."}, "notes": ["It is in a supercell of 63 atoms that repeats every 9.5 Å.", "In the compound the chemical potential of W is at most its element's, and wherever it is lower, the vacancy costs less by as much.", "An element's sites are numbered in the order in which the structure lists them.", "The values leave out spin–orbit coupling."], "values": {"formation_energy_with_its_atom_put_in_its_element_eV": 3.4, "the_same_with_no_atom_moved_eV": 3.84, "element_as": "bcc W (space group Im-3m)", "change_of_net_moment_muB": 0.0}, "structure": {"cell": {"a": 3.183, "c": 18.991}, "sites": [["W", "2a", 0, 0, 0], ["W", "4e", 0, 0, 0.2949], ["Si", "4e", 0, 0, 0.1405], ["Si", "4e", 0, 0, 0.4312]], "relaxed_in": "r²SCAN", "starting_structure": "a calculated one from the Alexandria database"}, "ground_state": {"method": "r²SCAN", "program": "dft", "energy_above_hull_meV_per_atom": 0, "magnetic_order": "none"}, "notes_on_the_results": {"notes": ["Of the sites that DFT relaxed, the cheapest is W2.", "Relaxing moves the nearest atoms: 6 Si by 0.02 to 0.15 Å inwards; 4 W by 0.01 Å inwards.", "A learned potential (PET-OMat) gave DFT its first guesses, and found no other low minimum by pushing the atoms around this vacancy. Also relaxed: W1, 0.49 eV higher (its largest move is Si's 0.08 Å). That comparison is only on the relaxation's coarser k-points."]}, "run_times": {"this_property": ["The learned potential PET-OMat, relaxations of a supercell with a vacancy (62 atoms, 2 defect positions): 39 s on 16 vCPUs (AMD EPYC).", "r²SCAN relaxation in a fixed cell, 3 runs (16 k-points): from 37 s (63 atoms, 4 steps) to 72 s (62 atoms, 6 steps) on 4 vCPUs (Intel Xeon), summing to 2.6 min.", "r²SCAN single point, 8 runs: from 2 s (7 atoms, 144 k-points) to 3.1 min (62 atoms, 200 k-points) on 4 vCPUs, summing to 9.6 min.", "r²SCAN single point (62 atoms, 16 k-points, spin-polarised): 17 s on 16 vCPUs (Intel Xeon 6975P-C).", "Together these used 64 vCPU-minutes.", "Its runs, timed or not, include those on the perfect crystal, but not any shared ones behind its element's energy."]}}